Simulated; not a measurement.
{"defect": "a vacancy of Si", "passivant": "3 N in place of 3 C beside it", "place": "3.2 Å into the 4H-SiC from interface 1, the Si face, (0001), of 4H-SiC under SiO₂", "stack": "SiO₂ on the polar faces of 4H-SiC", "series": ["N at one Si vacancy (at Si146, a vacancy of Si) in a stack of SiO₂ on the polar faces of 4H-SiC, by the number of passivating atoms"], "model": "The clean cell has 282 atoms and is 11.1 × 11.1 Å in the plane. It repeats 15 Å of 4H-SiC and 11 Å of amorphous SiO₂, with no vacuum. In the plane the 4H-SiC has r²SCAN's lattice constant (a = 3.078 Å). The film is one small, fully bonded network of about 2.2 g/cm³, which stands in for the glass. Interface 1 has 11 Si–O bonds to the film, with one C adatom on three Si. Interface 2 has eight C–Si and three C–O bonds to the film. The cell is one of 48 networks that were annealed by switching bonds under a model of springs, with eight H atoms on chosen sorts of site. The learned potential PET-MAD relaxed the lowest, and r²SCAN chose among eight for a low energy, a clean gap, a small field in the channel and a usual density. The cell was aged until 47 anneals and pushes with PET-MAD proposed nothing that r²SCAN put 0.01 eV lower. r²SCAN then relaxed its atoms and its period. A real interface has many local structures, and this is only one.", "method": "Plane-wave PAW DFT in our DFT code, with waves that fade out about a cutoff of 510 eV and end at 561, the one k-point (¼, ¼, ¼) and 0.01 eV of Gaussian smearing. The meta-GGA r²SCAN and the screened hybrid HSE06 each relaxed all the atoms, at a fixed lattice. The learned potential PET-MAD, which knows no charge, relaxed 80 starts of the bare defect and 88 with the passivant, and proposed their forms. Rough neutral single points, and then the relaxed states' orbitals, suggested which charges could be stable with the Fermi level between about -0.3 and 3.4 eV on HSE06's scale below. No charge past ±4 was tried, nor past ±2 in a cell that differs from the clean one only by an O atom or an added H. r²SCAN relaxed the likeliest forms, and any that were built by rule, with the charge +4, +2, +1, 0, −1, −2, −3 or −4 when bare and +3, +2, +1, 0, −1, −2 or −3 with the passivant. In each charge that the bare defect or the passivated one held, it also relaxed any new form among the lowest two that another learned potential found from those forms and 32 or more distortions. For the bare and the passivated defect that search had two rounds, whose starts and forms are counted together, repeats included. The second had more and other distortions, and handed up to twice as many forms to r²SCAN. HSE06 relaxed the lowest of them, and further starts. Each charge's lowest state was then solved again with a free spin and a search for lower electronic states. A charge counts only if it stays at the defect, and its periodic images are removed by this study's own solution of Komsa and Pasquarello's model for layered dielectrics. The single points are only of the charges that HSE06 holds. So small a cell can't show a shallow level. A layer's band edges are calculated apart, in the same functional on a k-mesh, and lined up by the potential at its inner atoms. They are the bulk material's, and lack a thin layer's confinement, though a monolayer's are those of the lone sheet. A crystal's have r²SCAN's shift from spin–orbit coupling, which nothing else has, and a glass's lie in the tails of its bands. No energy has vibrations or temperature.", "known_errors": "Against 10 measured activation energies of H₂'s reaction with dangling bonds and of the H's loss, with zero-point terms, HSE06 was 0.35 eV off on average (16% of their size). That missed our marks, but beat predicting no change between like cases. The others' mean misses were: HISS 0.36 eV (17%), r²SCAN 0.39 eV (18%). At the Si and Ge of a channel, its barriers counted from H₂ in the gas were on average 0.33 eV too low (21%), and its energies to free an H atom 0.48 eV too high (18%). Some of the measured barriers count from H₂ dissolved in the oxide, which could move that first error by 0.1 eV (6%) either way. Those are all in Si, SiGe, SiC or SiO₂, and no other material's, passivant's or step's energy was checked. r²SCAN's anharmonic X–H stretches were on average 2.6% from 12 measured ones, some of them on free surfaces. That failed our check, as it did no better between like cases than predicting no change. Against 10 measured levels of dangling bonds at Si and SiC under SiO₂, HSE06 was 0.58 eV off on average (28% of the gap). That failed our check, as it did no better between like cases than predicting no change. On Si its +1/0 levels were on average 0.31 eV too low (28%), and its 0/−1 levels 0.13 eV too high (12%). On SiC those of a C adatom over a second-layer C, which may not be the measured centre, were 2.01 eV too high (62%). On the hollow site, which was tried afterwards, its +1/0 level was 0.43 eV too low (13%), and its 0/−1 level 0.92 eV too high (28%). Against 46 measured levels of main-group defects in bulk crystals, placed in the middle of such stacks' channels, HSE06 gave a value for 43, and was 0.13 eV off on average (7% of the gap). That missed our marks, but beat predicting no change between like cases. Against 24 measured levels of transition metals placed likewise, HSE06 was 0.18 eV off on average (13% of the gap). That passed our check. Against 9 measured levels in insulators, which are less surely assigned, HSE06 gave a value for 7, and was 0.54 eV off on average (8% of the insulator's calculated gap), mostly too low. That missed our marks, but beat predicting no change between like cases. Against 36 measured valence offsets at insulators, HSE06 was 0.73 eV off on average (36% of their size), mostly too low. That missed our marks, but beat predicting no change between like cases. HSE06's isotropic hyperfine couplings were a median of 22% from 9 measured ones. That missed our marks, but beat predicting no change between like cases. This stack's HSE06 barrier for holes from 4H-SiC into amorphous SiO₂, at its (0001) face, is 0.64 eV (23%) under the median of 4 laboratories' measurements, which span 1.1 eV. This stack's HSE06 barrier for electrons from the valence edge of 4H-SiC into amorphous SiO₂, at its (0001) face, is 0.72 eV (12%) under one laboratory's measurement. A 4×4 k-mesh moved r²SCAN's formation energies of seven defects by up to 0.03 eV (about 1%) in a stack on Si that is 12 Å wide, and a Si vacancy's by 0.18 eV (about 5%) in one of 11 Å. The search for forms had one round unless the method says two, and it can miss a lower one, above all in a glass. After one round, a harder search put some charge over 0.1 eV lower in r²SCAN in 18 of 70 random defects, by 0.55 eV on average (19% of those formation energies) and up to 1.3. After two, a third round did so in 8 of 50 others, by 0.47 eV on average (23% of those formation energies) and up to 1.0. A state with fewer than two unpaired electrons had our DFT code's light search for lower electronic states, and its standard one lowered none of 180 such states. In 139 defects, VASP's r²SCAN levels on the same structures differed by 0.02 eV on average (0.8% of the first layer's HSE06 gap). In 73 cases drawn at random, a wider search from another seed found a passivated form over 0.1 eV lower in r²SCAN for 21, by up to 3.44 eV (74% of its binding energy). In 69 cases, VASP's r²SCAN binding energy on the same structures differed by 0.03 eV on average (0.5%).", "notes": ["Bare: In HSE06's charge +2, +1 and 0 a neighbouring C has moved into the vacant site and left its own, which makes another defect. So a level between such a charge and another joins two different defects.", "Bare: In charge 0 the atoms ended in different forms in HSE06 and r²SCAN, so part of their difference is one of structure.", "Bare: At a level outside the gap of 4H-SiC, one of the two charges would in time give its carrier to those bands. It stays at the defect here, since this thin cell's gap is wider or its own atoms hold it.", "Bare: In r²SCAN charge 0 has another spin than in HSE06."], "conventions": "Edges, levels and orbitals count from each functional's own valence edge of 4H-SiC, where that layer comes nearest to the bare defect. A built-in field makes that edge vary with depth, which moves any energy that changes the charge. A binding energy is what it takes to remove the passivant, and a reaction energy is negative where passivation gives energy off. A solid element has its r²SCAN structure, a dense k-mesh, and no spin unless it's Cr, Mn, Fe, Co or Ni. An energy at an edge or at mid-gap has the Fermi level there in 4H-SiC, and each defect in its lowest held charge. Atoms keep their numbers in the clean stack, added ones follow those, and z runs across the layers. Each near atom is at its periodic image nearest the defect, so a bond may cross the cell's edge. An IAO charge is an atom's charge in our DFT code's intrinsic atomic orbitals.", "band_edges_eV": {"HSE06": {"4H-SiC": {"valence": 0.0, "conduction": 3.13}, "amorphous SiO₂": {"valence": -2.13, "conduction": 5.34}}, "HISS": {"4H-SiC": {"valence": 0.0, "conduction": 3.67}, "amorphous SiO₂": {"valence": -2.51, "conduction": 6.03}}, "TASK": {"4H-SiC": {"valence": 0.0, "conduction": 2.96}, "amorphous SiO₂": {"valence": -1.97, "conduction": 6.53}}, "r²SCAN": {"4H-SiC": {"valence": 0.0, "conduction": 2.6}, "amorphous SiO₂": {"valence": -1.72, "conduction": 4.64}}, "G₀W₀ from HSE06, in the bulk crystal, on HSE06's scale, with no like correction to the defect's levels": {"known_error": "G₀W₀'s edges aren't shown to be better than the hybrids'. It has no vertex terms or vibrations, its gap of Si is 1.41 eV, or 26% over the 1.12 measured at room temperature, and a start from r²SCAN made seven crystals' gaps 6 to 15% narrower.", "4H-SiC": {"valence": -0.68, "conduction": 3.01}}}, "reaction_energy_at_mid-gap_eV": {"exchanging atoms with N₂ molecules and graphite": {"HSE06": -8.83, "HISS": -9.58, "r²SCAN": -9.38}}, "effect on the gap of 4H-SiC": {"bare, it has a deep level in the gap; with the passivant, it has a deep level in the gap": ["HSE06", "HISS", "TASK", "r²SCAN"]}, "lowest_held_charges_as_the_Fermi_level_rises_through_that_gap": {"bare": {"HSE06": ["+2", "+1", "−1", "−2", "−3"], "HISS": ["+2", "+1", "−1", "−2", "−3"], "TASK": ["+2", "+1", "−1", "−2", "−3", "−4"], "r²SCAN": ["+2", "+1", "−1", "−2", "−3"]}, "passivated": {"HSE06": ["0", "−1"], "HISS": ["0", "−1"], "TASK": ["0", "−1"], "r²SCAN": ["0", "−1"]}}, "charge_transition_levels_eV": {"bare": {"+2/+1": {"HSE06": 1.16, "HISS": 1.32, "TASK": 0.89, "r²SCAN": 0.78}, "+1/0, which are never the lowest together in HSE06": {"HSE06": 2.29, "HISS": 2.73, "TASK": 1.9, "r²SCAN": 1.6}, "+1/−1": {"HSE06": 1.87, "HISS": 2.01, "TASK": 1.16, "r²SCAN": 1.22}, "0/−1, which are never the lowest together in HSE06": {"HSE06": 1.45, "HISS": 1.29, "TASK": 0.41, "r²SCAN": 0.83}, "−1/−2": {"HSE06": 2.12, "HISS": 2.62, "TASK": 1.68, "r²SCAN": 1.72}, "−2/−3": {"HSE06": 2.75, "HISS": 3.11, "TASK": 2.4, "r²SCAN": 2.39}, "−3/−4": {"HSE06": 3.25, "HISS": 3.73, "TASK": 2.94, "r²SCAN": 2.89}}, "passivated": {"0/−1": {"HSE06": 1.45, "HISS": 1.9, "TASK": 1.05, "r²SCAN": 1.05}}}, "agreement_of_the_functionals": {"all_give_the_reaction_with_the_elements_one_sign": true}, "bare_at_mid-gap_in_HSE06": [{"charge": "+1", "net_spin_moment_mu_B": 1, "atoms": [{"atom": "C132", "bonds_angstrom": {"C130": 1.569, "Si147": 1.916, "Si149": 1.928, "Si117": 1.947}, "bond_angles_degrees": [100.8, 101.8, 105.9, 107.1, 119.4, 120.5], "iao_charge": -0.75, "iao_charge_in_the_clean_stack": -1.06}, {"atom": "C130", "bonds_angstrom": {"C132": 1.569, "C128": 1.577, "C161": 1.59}, "bond_angles_degrees": [117.6, 119.3, 119.8], "iao_charge": -0.04, "iao_charge_in_the_clean_stack": -1.06}, {"atom": "C128", "bonds_angstrom": {"C130": 1.577, "Si141": 1.919, "Si140": 1.932, "Si113": 1.952}, "bond_angles_degrees": [102.1, 102.4, 105.0, 105.6, 119.6, 120.5], "iao_charge": -0.75, "iao_charge_in_the_clean_stack": -1.06}, {"atom": "C161", "bonds_angstrom": {"C130": 1.59, "Si173": 1.899, "Si174": 1.923, "Si177": 1.935}, "bond_angles_degrees": [102.9, 103.1, 107.0, 110.3, 116.5, 116.7], "iao_charge": -0.79, "iao_charge_in_the_clean_stack": -1.08}, {"atom": "Si115", "bonds_angstrom": {"C103": 1.863, "C98": 1.864, "C101": 1.874}, "bond_angles_degrees": [109.2, 109.4, 112.2], "iao_charge": 0.84, "iao_charge_in_the_clean_stack": 1.05}, {"atom": "Si143", "bonds_angstrom": {"C129": 1.844, "C158": 1.853, "C127": 1.867}, "bond_angles_degrees": [106.8, 111.2, 113.5], "iao_charge": 0.9, "iao_charge_in_the_clean_stack": 1.07}, {"atom": "Si148", "bonds_angstrom": {"C134": 1.853, "C163": 1.868, "C135": 1.871}, "bond_angles_degrees": [107.0, 110.8, 113.7], "iao_charge": 0.89, "iao_charge_in_the_clean_stack": 1.07}], "distances_across_the_defect_angstrom": {"C132–C130": 1.57, "C130–C128": 1.58, "C130–C161": 1.59, "C132–C128": 2.69, "C132–C161": 2.73, "C128–C161": 2.73}, "new_bonds_angstrom": {"C128–C130": 1.58, "C130–C132": 1.57, "C130–C161": 1.59}, "broken_bonds_angstrom": {"Si115–C130": 3.6, "C130–Si143": 3.56, "C130–Si148": 3.54}, "largest_move_of_a_host_atom_angstrom": {"within 5 Å": 2.39, "beyond": 0.16}, "hirshfeld_spins": {"C130": 0.48}, "hyperfine_couplings_MHz": [{"atom": "C130", "isotope": "C-13", "isotropic": 123.2, "principal_values": [59.0, 59.1, 251.6]}, {"atom": "Si174", "isotope": "Si-29", "isotropic": -94.2, "principal_values": [-102.7, -90.1, -89.7]}, {"atom": "Si147", "isotope": "Si-29", "isotropic": -78.7, "principal_values": [-87.8, -74.9, -73.4]}, {"atom": "C161", "isotope": "C-13", "isotropic": -22.3, "principal_values": [-25.5, -23.8, -17.6]}], "localised_orbitals": [{"eV": 0.85, "spin": "up", "filling": 1.0, "share_on_the_near_atoms": 0.78, "largest_shares": {"C130": 0.35, "C132": 0.07, "C128": 0.07, "C161": 0.06}}, {"eV": 2.51, "spin": "down", "filling": 0.0, "share_on_the_near_atoms": 0.56, "largest_shares": {"Si115": 0.21, "Si148": 0.09, "Si143": 0.08, "C130": 0.06}}, {"eV": 2.56, "spin": "up", "filling": 0.0, "share_on_the_near_atoms": 0.53, "largest_shares": {"Si115": 0.22, "Si143": 0.12, "Si148": 0.11, "C101": 0.04}}, {"eV": 2.68, "spin": "up", "filling": 0.0, "share_on_the_near_atoms": 0.51, "largest_shares": {"Si148": 0.2, "Si143": 0.2, "Si115": 0.06, "C127": 0.05}}], "included_correction_for_periodic_images_eV": 0.08}], "passivated_in_HSE06": [{"charge": "0", "net_spin_moment_mu_B": 1, "atoms": [{"atom": "N283", "bonds_angstrom": {"Si149": 1.768, "Si147": 1.769, "Si117": 1.773}, "bond_angles_degrees": [114.8, 116.2, 116.2], "iao_charge": -1.05}, {"atom": "N284", "bonds_angstrom": {"Si143": 1.761, "Si148": 1.763, "Si115": 1.764}, "bond_angles_degrees": [115.0, 115.1, 115.1], "iao_charge": -1.05}, {"atom": "N285", "bonds_angstrom": {"Si141": 1.767, "Si140": 1.767, "Si113": 1.768}, "bond_angles_degrees": [114.9, 115.5, 116.3], "iao_charge": -1.05}, {"atom": "C161", "bonds_angstrom": {"Si173": 1.837, "Si177": 1.843, "Si174": 1.848}, "bond_angles_degrees": [115.5, 116.7, 122.8], "iao_charge": -0.84, "iao_charge_in_the_clean_stack": -1.08}], "new_bonds_angstrom": {"Si113–N285": 1.77, "Si115–N284": 1.76, "Si117–N283": 1.77, "Si140–N285": 1.77, "Si141–N285": 1.77, "Si143–N284": 1.76, "Si147–N283": 1.77, "Si148–N284": 1.76, "Si149–N283": 1.77}, "largest_move_of_a_host_atom_angstrom": {"within 5 Å": 0.35, "beyond": 0.08}, "hirshfeld_spins": {"C161": 0.64}, "hyperfine_couplings_MHz": [{"atom": "C161", "isotope": "C-13", "isotropic": 77.8, "principal_values": [9.8, 9.9, 213.8]}, {"atom": "O257", "isotope": "O-17", "isotropic": -34.1, "principal_values": [-42.0, -30.2, -30.2]}, {"atom": "O241", "isotope": "O-17", "isotropic": -19.7, "principal_values": [-31.2, -14.0, -13.9]}, {"atom": "Si177", "isotope": "Si-29", "isotropic": 25.7, "principal_values": [22.5, 26.1, 28.5]}], "localised_orbitals": [{"eV": 2.06, "spin": "down", "filling": 0.0, "share_on_the_near_atoms": 0.65, "largest_shares": {"C161": 0.59}}], "included_correction_for_periodic_images_eV": 0.0}, {"charge": "−1", "net_spin_moment_mu_B": 0, "atoms": [{"atom": "N283", "bonds_angstrom": {"Si117": 1.756, "Si149": 1.767, "Si147": 1.768}, "bond_angles_degrees": [115.7, 116.1, 117.5], "iao_charge": -1.05}, {"atom": "N284", "bonds_angstrom": {"Si115": 1.749, "Si143": 1.761, "Si148": 1.762}, "bond_angles_degrees": [114.6, 116.2, 116.2], "iao_charge": -1.05}, {"atom": "N285", "bonds_angstrom": {"Si113": 1.752, "Si141": 1.766, "Si140": 1.767}, "bond_angles_degrees": [115.7, 116.0, 116.6], "iao_charge": -1.05}, {"atom": "C161", "bonds_angstrom": {"Si173": 1.771, "Si177": 1.774, "Si174": 1.78}, "bond_angles_degrees": [113.6, 114.6, 120.7], "iao_charge": -1.23, "iao_charge_in_the_clean_stack": -1.08}], "new_bonds_angstrom": {"Si113–N285": 1.75, "Si115–N284": 1.75, "Si117–N283": 1.76, "Si140–N285": 1.77, "Si141–N285": 1.77, "Si143–N284": 1.76, "Si147–N283": 1.77, "Si148–N284": 1.76, "Si149–N283": 1.77}, "largest_move_of_a_host_atom_angstrom": {"within 5 Å": 0.23, "beyond": 0.09}, "localised_orbitals": [{"eV": 0.99, "spin": "both", "filling": 1.0, "share_on_the_near_atoms": 0.66, "largest_shares": {"C161": 0.61}}], "included_correction_for_periodic_images_eV": 0.06, "near_atoms_angstrom": {"N285": [-1.96, -0.57, -0.2], "N283": [0.48, 1.99, -0.18], "N284": [1.47, -1.42, -0.23], "Si117": [0.43, 1.75, -1.92], "Si113": [-1.73, -0.5, -1.94], "Si115": [1.3, -1.25, -1.96], "C161": [0.04, 0.02, 2.73], "Si140": [-2.13, -2.17, 0.52], "Si149": [2.09, 2.22, 0.52], "Si147": [-0.82, 2.93, 0.55], "Si148": [2.96, -0.79, 0.47], "Si141": [-2.98, 0.7, 0.49], "Si143": [0.92, -2.94, 0.46], "Si173": [-0.32, -1.7, 3.01], "Si177": [1.72, 0.46, 3.07], "Si174": [-1.3, 1.12, 3.14], "C102": [-0.85, 2.96, -2.61], "C96": [-2.98, 0.73, -2.62], "C95": [-2.13, -2.22, -2.62], "C98": [0.84, -2.95, -2.66], "C123": [-3.84, -2.74, -0.09], "C134": [4.29, -1.94, -0.23], "C126": [2.59, 3.95, -0.08], "C125": [-0.44, 4.7, -0.04], "C124": [-4.72, 0.24, -0.12], "C129": [2.1, -4.23, -0.22]}}], "charges_tried_and_not_held_with_the_passivant": {"r²SCAN": {"+3": "a hole lay in the stack's own filled states, wholly or in part", "+2": "a hole lay in the stack's own filled states, wholly or in part", "+1": "a hole lay in the stack's own filled states, wholly or in part", "−2": "an electron lay in the stack's own empty states, wholly or in part", "−3": "an electron lay in the stack's own empty states, wholly or in part"}}, "run_times": ["r²SCAN relaxation in our DFT code, 34 runs (281 to 282 atoms): 48 to 524 s each on 16 vCPUs (AMD EPYC, Intel Xeon).", "search of the defect's forms with the learned potential PET-MAD, 4 runs (281 atoms): 517 to 938 s each on 16 vCPUs (AMD EPYC, Intel Xeon).", "r²SCAN single point with a search for lower states in our DFT code, 8 runs (281 to 282 atoms): 85 to 473 s each on 16 vCPUs (AMD EPYC).", "r²SCAN rough single points on the proposed forms in our DFT code, 5 runs (281 atoms): 50 to 131 s each on 16 vCPUs (AMD EPYC, AMD EPYC 9755, Intel Xeon 6975P-C).", "relaxations with a learned potential, and not DFT, 20 runs (281 atoms): 6 to 20 s each on one shared H100.", "HSE06 relaxation in our DFT code, 11 runs (281 to 282 atoms): 221 to 579 s each on 16 vCPUs (AMD EPYC).", "HSE06 single point with a search for lower states in our DFT code, 7 runs (281 to 282 atoms): 29 to 129 s each on one H200.", "HSE06 relaxation in our DFT code, 4 runs (281 atoms): 15 to 33 s each on one H100.", "HSE06 single point with a search for lower states in our DFT code, 3 runs (281 atoms): 31 to 35 s each on one H100.", "HISS single point with a search for lower states in our DFT code, 6 runs (281 to 282 atoms): 47 to 110 s each on one H200.", "HISS single point with a search for lower states in our DFT code, 4 runs (281 atoms): 45 to 98 s each on one H100.", "TASK single point with a search for lower states in our DFT code, 8 runs (281 to 282 atoms): 84 to 530 s each on 16 vCPUs (AMD EPYC).", "r²SCAN relaxation in our DFT code, 15 runs (281 atoms): 11 to 24 s each on one H100.", "r²SCAN single point with a search for lower states in our DFT code, 5 runs (281 atoms): 15 to 28 s each on one H100.", "TASK single point with a search for lower states in our DFT code, 2 runs (281 atoms): 14 to 15 s each on one H100."]}